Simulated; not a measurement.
{"formula": "Ba3FeUS6", "space_group": "R-3c", "property": "magnetic ordering temperature, exchange couplings and magnons", "method": {"name": "r²SCAN linear response, with a classical Monte Carlo", "program": "The DFT code and UppASD 6.0.2", "known_error": "On insulators it came within a fifth of the measured ordering temperature for 10 of 16 in our first test, but within a quarter for only 3 of 11 in a second, where it gave 0.5 to 5 times the measured one."}, "notes": ["These values belong to the calculated collinear order, which may well not be the real one, and another order would have others.", "The spins are turned slightly, with all the electrons free to relax, and the energy is mapped on E = −Σ J e·e over pairs of unit vectors, so a positive J favours parallel spins.", "The response is on a k-mesh of 36 points, with 452 empty bands and a smearing of 0.05 eV.", "The Curie–Weiss temperature is much rougher than an ordering temperature, and can have the wrong sign where couplings compete.", "For Cr, Mn, Fe and Ni, r²SCAN's couplings are about 1.1 to 1.7 times too strong (judging by Alaei et al., arXiv:2504.15764). Classical spins order too low, which partly hides that in the temperature.", "The remaining notes are on the crystal's structure and ground state.", "A partly filled 5f shell has several states in r²SCAN, and a calculation can end in one that is up to 0.1 eV per atom above the lowest, with another gap and another ranking of the magnetic orders.", "The ground state's moments on uranium are the spins alone, without the orbital moments that spin–orbit coupling brings. The real moments on uranium, and their order, may be quite different, or they may vanish.", "r²SCAN puts the filled 5f levels of uranium too high and the empty ones too low, so the real gap may be much wider than r²SCAN's.", "r²SCAN+rVV10 can choose the wrong magnetic order, or give one to a crystal that really has none."], "caution": "Some of these results are doubtful; see the notes after them.", "structure": {"cell": {"a": 12.07, "c": 13.343}, "sites": [["Ba", "18e", 0.3788, 0, 0.25], ["Fe", "6b", 0, 0, 0], ["U", "6a", 0, 0, 0.25], ["S", "36f", 0.026, 0.1794, 0.3852]], "relaxed_in": "r²SCAN+rVV10", "starting_structure": "a calculated one from the Materials Project"}, "values": {"neel_temperature_K": null}, "ground_state": {"method": "r²SCAN+rVV10", "program": "dft", "energy_above_hull_meV_per_atom": 0, "magnetic_order": "antiferromagnetic", "kind_of_order_is_decided_in_this_method": false}, "notes_on_the_results": {"notes": ["Because of the f moments of U, none of the figures below is given as a value.", "In this calculation it is an insulator. Its spins are Fe 4.03 and U 2.05 μB, with what they induce around them. Spin–orbit coupling is left out, and the functional describes the f moments of U badly, so what follows may be far from the truth.", "The chief couplings in meV, each with the first atom's number of such neighbours and how their spins lie: Fe–U −20.3 (2 at 3.34 Å, opposed); U–U +1.5 (2 at 6.67 Å, parallel); Fe–Fe −0.8 (6 at 8.27 Å, 67% opposed).", "All of one atom's couplings add up to: Fe +40.3, U +41.9 meV. In such a sum each counts as positive where it favours this order. The model fades them out between 7 and 14 Å, and each sum is of the faded ones, though the chief couplings are given whole. Pairs that the crystal's symmetry relates have different couplings in this order, which no Heisenberg model on a rigid lattice would give. The couplings are therefore averaged, and then add up to: Fe +40.3, U +43.2 meV. In the model, parallel spins lie 42 meV per spin above this order, with the structure held.", "Cooled in UppASD, the model ends in a spiral or canted state, 0.14 meV per spin below this order. That gain is only 0.7% of the cooled state's energy. In that state the Fe–Fe pairs at 8.27 Å that are parallel in this order have a mean cosine of −0.50, and the Fe–Fe pairs at 8.27 Å that are opposed in this order have a mean cosine of −0.50. It differs only in how its layers are stacked, so it counts as the same. That is for the averaged couplings. With those that were calculated, a small turn lowers this order's energy.", "In a classical Monte Carlo (UppASD) it orders at 26 K, against 163 K in mean field. In one direction its order has next to no stiffness, since its layers or chains are hardly coupled or since couplings cancel, and a lone layer or chain of such spins never quite orders. So the Monte Carlo's figure is only an estimate: the temperature at which the order spreads across the finite sample that was simulated, or across one of its layers. Whether and where the real crystal orders would depend on its anisotropy and on quantum fluctuations, which are left out. The Curie–Weiss temperature is −146 K.", "Since this order isn't stable in the model, it has no magnons.", "With the same couplings, quantum spins that all had one S would have mean-field and Curie–Weiss temperatures (S + 1)/S times as large as these classical ones. But the model's moments differ in size, and if the real spins do too, no such factor holds.", "The remaining notes are on the crystal's structure and ground state.", "The magnetic order is undecided, since the lowest states are too close to rank with confidence.", "The gap depends on the order: in r²SCAN+rVV10 and on the same k-points, another state, with a net moment of 2.0 μB per formula unit, has a gap that is 0.09 eV narrower.", "In its magnetic order, a distortion shifts atoms by up to 0.03 Å, which is averaged out in the structure that is given.", "The ground state's band edges weren't searched for again with spin–orbit coupling, so its gap with that may be too wide."]}, "run_times": {"this_property": ["r²SCAN single point (44 atoms, 16 k-points, spin-polarised, light settings): 3.4 min on 16 vCPUs (AMD EPYC).", "r²SCAN single point with exchange couplings (44 atoms, 36 k-points, spin-polarised): 38 min on 32 vCPUs (Intel Xeon).", "UppASD, classical Heisenberg Monte Carlo temperature scan with the model's ground state (8 spins and 336 couplings per cell, supercells of some thousands of spins): 36 s on 16 vCPUs (AMD EPYC).", "Together these used 21 vCPU-hours."]}}